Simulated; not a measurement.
{"formula": "CdIr2Se4", "space_group": "Fd-3m", "property": "relaxed structure and formation energy", "method": {"name": "r²SCAN", "program": "dft", "known_error": "On compounds other than oxides and halides in our tests, it missed measured formation enthalpies by 0.06 eV per atom and volumes by 1.6% on average. Its competing phases and elements may have used any of our builds. Put on one zero, their energies agreed within 0.13 meV per atom in nine of ten, but about one magnetic run in fifty ended in another state."}, "notes": ["A learned potential took the relaxation's first steps, and DFT finished it. No distortion of lower symmetry was looked for, except any that an order of spins or orbitals brings, so the crystal may be unstable against one.", "The values with spin–orbit coupling rest on a further run, with no atom moved. All the others leave it out.", "The hull is built from a list of measured and predicted phases of these elements, in the same method. Most of those were relaxed by a learned potential and then loosely by DFT, which in a few left the potential's cell as it was.", "In our tests the cohesive energies of 22 transition metals missed by 0.4 eV per atom on average, and a compound carries its elements' errors in proportion.", "The formation energy is relative to hcp Cd, fcc Ir and trigonal Se.", "Our list of phases has no other structure of this formula, so none was compared."], "structure": {"origin_choice": 2, "cell": {"a": 10.727}, "sites": [["Cd", "8a", 0.125, 0.125, 0.125], ["Ir", "16d", 0.5, 0.5, 0.5], ["Se", "32e", 0.2679, 0.2679, 0.2679]], "relaxed_in": "r²SCAN", "before_relaxation": {"source": "a calculated one from the Open Quantum Materials Database", "space_group": "Fd-3m", "origin_choice": 2, "cell": {"a": 10.82}, "sites": [["Cd", "8a", 0.125, 0.125, 0.125], ["Ir", "16d", 0.5, 0.5, 0.5], ["Se", "32e", 0.2687, 0.2687, 0.2687]]}}, "values": {"formation_energy_eV_per_atom": -0.476, "energy_above_hull_meV_per_atom": 11, "cohesive_energy_eV_per_atom": 4.11, "band_gap_eV": 0.92, "gap_is_direct": false, "least_direct_gap_eV": 1.01, "density_g_per_cm3": 8.75, "volume_Å3_per_atom": 22.04, "magnetic_order": "none", "formation_energy_with_spin_orbit_eV_per_atom": -0.474, "band_gap_with_spin_orbit_eV": 0.92, "least_direct_gap_with_spin_orbit_eV": 0.92, "dimensions_of_bonding": 3, "is_polar": false, "nearest_neighbours_Å": {"Ir–Se": 2.5, "Cd–Se": 2.66}, "neighbours": {"Cd": "4 Se at 2.66 Å [CdSe₄ tetrahedron]", "Ir": "6 Se at 2.50 Å [IrSe₆ octahedron, angles 81 to 99°]", "Se": "3 Ir at 2.50 Å and 1 Cd at 2.66 Å"}, "shortest_distances_of_other_pairs_Å": {"Ir–Ir": 3.79}, "lowest_mixture_of_other_formulas": [{"formula": "IrSe2", "space_group": "Pnma", "share_of_atoms": 0.643, "formation_energy_eV_per_atom": -0.416, "structure_is_from": "the Materials Project"}, {"formula": "CdSe", "space_group": "P6_3mc", "share_of_atoms": 0.286, "formation_energy_eV_per_atom": -0.765, "structure_is_from": "the Materials Project"}, {"formula": "Ir", "share_of_atoms": 0.071}], "energy_above_that_mixture_meV_per_atom": 11}, "notes_on_the_results": {"notes": ["Through its 4 Se, Cd shares corners with 12 Ir. Through its 6 Se, Ir shares edges with 6 Ir, and corners with 6 Cd.", "No moments survive from a start with parallel spins.", "The band gap is indirect, from a point near k = (0.67, 0.67, 0) to a point near k = (0.86, 0, 0). At their nearest, the two edges' k-points lie 0.29 Å⁻¹ apart. The least direct gap lies at a point near k = (0.86, 0, 0). Here k is in the reciprocal axes of the conventional cell.", "At its size, the gap in r²SCAN is typically 20 to 40% too narrow, by our tests, and can be under half the real one."]}, "run_times": {"relaxation_and_ground_state": ["The learned potential PET-MAD, first guess at the structure, which DFT may not use (14 atoms): 9 s on 4 vCPUs (Intel Xeon).", "r²SCAN single point, 3 runs (14 atoms): from 9 s (4×4×4 k-mesh) to 16 s (5×5×5 k-mesh) on 4 vCPUs (Intel Xeon), summing to 37 s.", "r²SCAN relaxation (14 atoms, 3×3×3 k-mesh, 4 steps): 13 s on 4 vCPUs (Intel Xeon).", "r²SCAN single point with band energies, 3 runs (14 atoms, 4×4×4 k-mesh): from 14 s (bands at 11 k-points) to 32 s (bands at 34 k-points) on 4 vCPUs (Intel Xeon), summing to 73 s.", "r²SCAN+SOC single point with band energies (14 atoms, 4×4×4 k-mesh, bands at 10 k-points): 15 s on 16 vCPUs (Intel Xeon).", "Together these used 13 vCPU-minutes."]}}